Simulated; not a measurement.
{"series": "Ions by the loss of C2H4 from M(C2H4)(CO)4, in the gas", "what_changes": "the central atom, M", "about": "These values are gathered from the members' own records, and the series may have further members that aren't given here. A pair of members is compared in the methods that have both. The methods disagree on it if two put it in opposite orders, each by more than any stated margin, and it's otherwise too close to tell if one is within that margin. Signs are counted likewise. A percentage is null where the mean size is within the margin. Agreement between methods doesn't show that they're right.", "quantities": [{"quantity": "the threshold at 0 K of dissociative ionisation, in eV", "methods_and_checks": ["A threshold is the least energy that an electron has to bring for the parts at rest, with no barrier or resonance calculated, and a negative one means that the step gives out energy. Single points in PySCF, in a triple-zeta basis with diffuse functions (quadruple zeta for CCSD(T)), on ωB97X-D3(BJ) structures, with a shared spin–orbit shift and, unless the value is vertical, zero-point energy. A member may never have been made. Each ion has the lowest form that any start reached. Other isomers weren't searched for, and may lie lower. The check that follows covers only the members that are marked as within it. On 16 measured thresholds of dissociative ionisation (of halomethanes, three hydrides and three carbonyls), ωB97M-V is off by a mean of 0.25 eV (2.1%), which passes the limit of 3% that was set beforehand, as do its trends."], "members": [{"member": "e⁻ + Cr(C2H4)(CO)4 → Cr(CO)4⁺ + C2H4 + 2 e⁻", "note": "The methods disagree on the spin of Cr(CO)4⁺: the quartet is lower in PBE0-D3(BJ) and r²SCAN-D4, by up to 0.15 eV. The relaxed Cr(CO)4⁺ is taken as the sextet in every method. ωB97M-V lies 0.79 eV outside the other functionals' range for this value, so the main value is unsure. In smaller compounds of transition metals where it did so, CCSD(T) usually lay towards the others.", "ωB97M-V": 7.58, "PBE0-D3(BJ)": 8.37, "r²SCAN-D4": 9.2, "B2GP-PLYP-D3(BJ)": 9.48}, {"member": "e⁻ + W(C2H4)(CO)4 → W(CO)4⁺ + C2H4 + 2 e⁻", "note": "ωB97M-V lies 0.43 eV outside the other functionals' range for this value, so the main value is unsure. In smaller compounds of transition metals where it did so, CCSD(T) usually lay towards the others.", "ωB97M-V": 9.61, "PBE0-D3(BJ)": 10.04, "r²SCAN-D4": 10.16, "B2GP-PLYP-D3(BJ)": 10.1}, {"member": "e⁻ + Fe(C2H4)(CO)4 → Fe(CO)4⁺ + C2H4 + 2 e⁻", "note": "The methods disagree on the spin of Fe(CO)4⁺: the quartet is lower in ωB97M-V, by up to 0.05 eV. The relaxed Fe(CO)4⁺ is taken as the doublet in every method. ωB97M-V lies 0.37 eV outside the other functionals' range for this value, so the main value is unsure. In smaller compounds of transition metals where it did so, CCSD(T) usually lay towards the others. Its own record has more doubts.", "ωB97M-V": 8.07, "PBE0-D3(BJ)": 8.44, "r²SCAN-D4": 9.12, "B2GP-PLYP-D3(BJ)": 10.15}, {"member": "e⁻ + Ru(C2H4)(CO)4 → Ru(CO)4⁺ + C2H4 + 2 e⁻", "note": "ωB97M-V lies 0.33 eV outside the other functionals' range for this value, so the main value is unsure. In smaller compounds of transition metals where it did so, CCSD(T) usually lay towards the others.", "ωB97M-V": 8.38, "PBE0-D3(BJ)": 8.71, "r²SCAN-D4": 8.97, "B2GP-PLYP-D3(BJ)": 9.04}], "agreement": {"margin": 0.05, "all methods": {"on_each_member's_sign": {"agree": 4, "disagree": 0}, "on_each_pair's_order": {"agree": 2, "disagree": 3, "too_close_to_tell": 1}}, "PBE0-D3(BJ) against ωB97M-V": {"on_each_member's_sign": {"agree": 4, "disagree": 0}, "on_each_pair's_order": {"agree": 6, "disagree": 0}, "mean_difference": 0.48, "mean_absolute_difference_as_percent_of_the_mean_size": 5.7, "mean_absolute_difference_in_changes_between_members_as_percent_of_their_mean_size": 22.5}, "r²SCAN-D4 against ωB97M-V": {"on_each_member's_sign": {"agree": 4, "disagree": 0}, "on_each_pair's_order": {"agree": 3, "disagree": 3}, "mean_difference": 0.952, "mean_absolute_difference_as_percent_of_the_mean_size": 11.3, "mean_absolute_difference_in_changes_between_members_as_percent_of_their_mean_size": 57.3}, "B2GP-PLYP-D3(BJ) against ωB97M-V": {"on_each_member's_sign": {"agree": 4, "disagree": 0}, "on_each_pair's_order": {"agree": 3, "disagree": 2, "too_close_to_tell": 1}, "mean_difference": 1.28, "mean_absolute_difference_as_percent_of_the_mean_size": 15.2, "mean_absolute_difference_in_changes_between_members_as_percent_of_their_mean_size": 93.9}}}, {"quantity": "the threshold at 0 K of dissociative attachment, with the electron on what remains, in eV", "methods_and_checks": ["A threshold is the least energy that an electron has to bring for the parts at rest, with no barrier or resonance calculated, and a negative one means that the step gives out energy. Single points in PySCF, in a triple-zeta basis with diffuse functions (quadruple zeta for CCSD(T)), on ωB97X-D3(BJ) structures, with a shared spin–orbit shift and, unless the value is vertical, zero-point energy. A member may never have been made. Each ion has the lowest form that any start reached. Other isomers weren't searched for, and may lie lower. Thresholds of attachment aren't checked against measurements."], "members": [{"member": "e⁻ + Cr(C2H4)(CO)4 → Cr(CO)4⁻ + C2H4", "note": "In the reference determinant of B2GP-PLYP-D3(BJ), Cr(CO)4⁻ is a mixture of spins (⟨S²⟩ is 0.96, against 0.75 for a pure doublet), which makes B2GP-PLYP-D3(BJ) less sure.", "ωB97M-V": -0.18, "PBE0-D3(BJ)": -0.33, "r²SCAN-D4": -0.51, "B2GP-PLYP-D3(BJ)": -0.15}, {"member": "e⁻ + W(C2H4)(CO)4 → W(CO)4⁻ + C2H4", "ωB97M-V": -0.08, "PBE0-D3(BJ)": -0.22, "r²SCAN-D4": -0.36, "B2GP-PLYP-D3(BJ)": -0.19}, {"member": "e⁻ + Fe(C2H4)(CO)4 → Fe(CO)4⁻ + C2H4", "note": "The double hybrid lies 1.34 eV outside the other functionals' range for this value. Either side may be wrong, as where one determinant describes a species badly. In the reference determinant of B2GP-PLYP-D3(BJ), Fe(CO)4⁻ is a mixture of spins (⟨S²⟩ is 1.73, against 0.75 for a pure doublet), which makes B2GP-PLYP-D3(BJ) less sure.", "ωB97M-V": -0.82, "PBE0-D3(BJ)": -1.04, "r²SCAN-D4": -1.2, "B2GP-PLYP-D3(BJ)": 0.52}, {"member": "e⁻ + Ru(C2H4)(CO)4 → Ru(CO)4⁻ + C2H4", "ωB97M-V": -0.45, "PBE0-D3(BJ)": -0.69, "r²SCAN-D4": -0.87, "B2GP-PLYP-D3(BJ)": -0.71}], "agreement": {"margin": 0.05, "all methods": {"on_each_member's_sign": {"agree": 3, "disagree": 1}, "on_each_pair's_order": {"agree": 2, "disagree": 3, "too_close_to_tell": 1}}, "PBE0-D3(BJ) against ωB97M-V": {"on_each_member's_sign": {"agree": 4, "disagree": 0}, "on_each_pair's_order": {"agree": 6, "disagree": 0}, "mean_difference": -0.188, "mean_absolute_difference_as_percent_of_the_mean_size": 49.0, "mean_absolute_difference_in_changes_between_members_as_percent_of_their_mean_size": 14.9}, "r²SCAN-D4 against ωB97M-V": {"on_each_member's_sign": {"agree": 4, "disagree": 0}, "on_each_pair's_order": {"agree": 6, "disagree": 0}, "mean_difference": -0.352, "mean_absolute_difference_as_percent_of_the_mean_size": 92.2, "mean_absolute_difference_in_changes_between_members_as_percent_of_their_mean_size": 18.9}, "B2GP-PLYP-D3(BJ) against ωB97M-V": {"on_each_member's_sign": {"agree": 3, "disagree": 1}, "on_each_pair's_order": {"agree": 2, "disagree": 3, "too_close_to_tell": 1}, "mean_difference": 0.25, "mean_absolute_difference_as_percent_of_the_mean_size": 113.7, "mean_absolute_difference_in_changes_between_members_as_percent_of_their_mean_size": 198.4}}}]}